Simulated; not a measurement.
{"formula": "CuSbTeO6", "space_group": "P-31c", "property": "electronic permittivity and Born charges", "method": {"name": "HSE06 perturbation theory, with the ions held, on the structure from r²SCAN", "program": "dft", "known_error": "In our tests of HSE06 on 15 magnetic insulators, beside four in which it gave no value or didn't finish, the electronic permittivity was typically 6% from the measured one, and no crystal's mean error was much over 10%, except in two compounds of Eu, whose values were 20 and 51% too high."}, "notes": ["HSE06, or a U, can also open a gap in a crystal that is really a metal, and an insulator's response then doesn't apply to it.", "The remaining notes are on the crystal's structure and ground state.", "r²SCAN binds monovalent Cu in oxides too weakly against divalent Cu and the metal, by about 0.1 eV for each Cu atom in our test against measurement. So it makes Cu₂O unstable against CuO and Cu, though the real one is stable.", "Without a U, r²SCAN can turn an insulating oxide or halide with moments into a metal.", "r²SCAN can give a metal moments that are too large, or that the real one lacks, and can choose the wrong order."], "caution": "Some of these results are doubtful; see the notes after them.", "structure": {"cell": {"a": 5.221, "c": 9.278}, "sites": [["Cu", "2b", 0, 0, 0], ["Sb", "2c", "1/3", "2/3", 0.25], ["Te", "2d", "2/3", "1/3", 0.25], ["O", "12i", 0.0069, 0.3632, 0.6347]], "relaxed_in": "r²SCAN", "starting_structure": "a calculated one from the Alexandria database"}, "values": {"electronic_permittivity": null, "refractive_index": null, "principal_refractive_indices": null, "birefringence": null, "reflectance_below_the_gap": null, "electronic_polarisability_Å3_per_formula_unit": null, "electronic_permittivity_tensor": null, "born_charges_e": null}, "ground_state": {"method": "r²SCAN", "program": "dft", "energy_above_hull_meV_per_atom": 121, "magnetic_order": "ferromagnetic", "kind_of_order_is_decided_in_this_method": false}, "notes_on_the_results": {"notes": ["No permittivity is given. In HSE06 the crystal doesn't keep its magnetic order.", "The crystal has no gap in r²SCAN, and a separate run found one of 0.13 eV in HSE06. That gap is without spin–orbit coupling, which could narrow or close it.", "The remaining notes are on the crystal's structure and ground state.", "The magnetic order is undecided, since the lowest states are too close to rank with confidence."]}, "run_times": {"this_property": ["HSE06 single point, 2 runs (18 atoms, 48 k-points, spin-polarised): 43 to 61 s each on 16 vCPUs (Intel Xeon)."]}}